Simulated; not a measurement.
{"formula": "BaPtV2O8", "space_group": "C2/m", "property": "band gap under pressure", "method": {"name": "r²SCAN, from cells of slightly less and more volume with the shape and atoms relaxed, at 0 K", "program": "dft", "known_error": "In our tests of r²SCAN on nine mostly stiff crystals without moments, the gap's dE/d ln V was on average 1.0 eV from the measured one and its dE/dP 7 meV per GPa, though a soft crystal's error per GPa can be many times that."}, "notes": ["The slopes leave out spin–orbit coupling, which can change them.", "The remaining notes are on the crystal's structure and ground state.", "In our tests on thirteen oxides of pentavalent V, the gap in r²SCAN was from 13% narrower than the measured one to 30% wider, and more often wider."], "caution": "Some of these results are doubtful; see the notes after them.", "values": {"gap_slope_with_pressure_meV_per_GPa": 18.0, "gap_slope_with_log_volume_eV": -0.84, "least_direct_gap_slope_with_log_volume_eV": -0.97, "hydrostatic_bulk_modulus_GPa": 46.8}, "structure": {"cell": {"a": 8.523, "b": 5.591, "c": 7.656, "beta": 94.34}, "sites": [["Ba", "2a", 0, 0, 0], ["Pt", "2c", 0, 0, 0.5], ["V", "4i", 0.3744, 0, 0.702], ["O", "4i", 0.2293, 0, 0.5388], ["O", "4i", 0.3129, 0, 0.902], ["O", "8j", 0.009, 0.2422, 0.3107]], "relaxed_in": "r²SCAN", "starting_structure": "a calculated one, made by putting other elements into a structure from the Materials Project or the Crystallography Open Database and relaxing it with the learned potential PET-OMat"}, "ground_state": {"method": "r²SCAN", "program": "dft", "energy_above_hull_meV_per_atom": 0, "band_gap_eV": 2.06, "band_gap_with_spin_orbit_eV": 2.02, "magnetic_order": "none"}, "notes_on_the_results": {"notes": ["With 2% less and more volume (steps of 0.02 in ln V), and the shape and atoms relaxed, the pressure changes by +0.95 and −0.93 GPa, which is a bulk modulus of 46.8 GPa. Each 1% of volume changes a by 0.62%, b by 0.05% and c by 0.29%, and the angles too.", "The r²SCAN gap changes by +16 meV when squeezed and by −17 meV when stretched, so dE/d ln V is −0.84 eV and dE/dP is 18.0 meV per GPa.", "The least direct gap changes by +20 meV when squeezed and by −19 meV when stretched, so its dE/d ln V is −0.97 eV and its dE/dP is 20.7 meV per GPa.", "A slope of under 1 eV in the volume is within the method's error, so even its sign is unsure."]}, "run_times": {"this_property": ["r²SCAN relaxation in a fixed cell, 7 runs (12 atoms, 240 k-points): from 10 s (2 steps) to 23 s (5 steps) on 16 vCPUs (AMD EPYC), summing to 2.0 min.", "r²SCAN single point with band energies, 3 runs (12 atoms, 48 k-points, bands at 58 k-points): 15 to 18 s each on 4 vCPUs (AMD EPYC), summing to 49 s.", "Together these used 35 vCPU-minutes."]}}